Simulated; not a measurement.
{"formula": "C18H16N2", "space_group": "P2_1/c", "property": "Bader charges", "method": {"name": "r²SCAN+rVV10, with Bader's analysis of the density", "program": "our DFT code", "known_error": "In our tests on over 100 crystals, our DFT code's and VASP's mean charges of an element differed by 0.01 e in the median, and by about 0.3 e at most, in perchlorates, where our DFT code's match a calculation with all the electrons."}, "notes": ["Sites are numbered by element in the order of the structure's list, and are given only where an element's atoms differ by 0.05 e or more.", "A Bader charge is not an oxidation state: in a salt it's usually smaller, and in an alloy it also counts how the atoms share the space.", "Our own script averages the atoms' charges, and gives any maximum of the density on a bond between two like atoms of a non-metal or metalloid to those atoms.", "The remaining notes are on the crystal's structure and ground state.", "In a crystal of molecules, the gap in r²SCAN+rVV10 was typically 35 to 45% narrower than by G₀W₀ in our tests."], "structure": {"cell": {"a": 6.236, "b": 13.527, "c": 8.235, "beta": 113.61}, "sites": [["C", "4e", 0.0313, 0.1499, 0.4424], ["C", "4e", 0.0855, 0.5848, 0.1966], ["C", "4e", 0.0991, 0.7252, 0.0274], ["C", "4e", 0.1802, 0.0398, 0.8889], ["C", "4e", 0.2376, 0.5314, 0.8282], ["C", "4e", 0.3283, 0.5933, 0.3068], ["C", "4e", 0.3381, 0.7363, 0.1356], ["C", "4e", 0.3872, 0.512, 0.4306], ["C", "4e", 0.4524, 0.672, 0.2744], ["H", "4e", 0.0186, 0.7249, 0.4161], ["H", "4e", 0.1434, 0.106, 0.9459], ["H", "4e", 0.2158, 0.1404, 0.5258], ["H", "4e", 0.2475, 0.6028, 0.7707], ["H", "4e", 0.2915, 0.5407, 0.9706], ["H", "4e", 0.3549, 0.0204, 0.3031], ["H", "4e", 0.3636, 0.1834, 0.1452], ["H", "4e", 0.4349, 0.7038, 0.6089], ["N", "4e", 0.0009, 0.5037, 0.2506]], "relaxed_in": "r²SCAN+rVV10", "starting_structure": "a measured one from the Crystallography Open Database"}, "values": {"mean_charges_e": {"C": 0.1, "H": 0.05, "N": -1.35}, "charges_of_unlike_sites_e": {"C1": -0.03, "C2": 0.4, "C3": -0.05, "C4": 0.38, "C5": 0.34, "C6": -0.04, "C7": -0.05, "C8": 0.01, "C9": -0.05, "H1": 0.04, "H2": 0.08, "H3": 0.06, "H4": 0.07, "H5": 0.05, "H6": 0.05, "H7": 0.03, "H8": 0.05}, "mean_basin_volumes_Å3": {"C": 10.5, "H": 6.5, "N": 11.3}}, "ground_state": {"method": "r²SCAN+rVV10", "program": "our DFT code", "energy_above_hull_meV_per_atom": 154, "magnetic_order": "none"}, "run_times": {"this_property": ["Our DFT code, r²SCAN+rVV10 single point with Bader charges (72 atoms, 72 k-points): 43 s on 16 vCPUs (Intel Xeon)."]}}